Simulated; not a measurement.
{"formula": "V", "space_group": "Im-3m", "property": "sound speeds, the Debye temperature, and rough estimates of the thermal conductivity", "method": {"name": "Christoffel's equation for sound, starting from the crystal as relaxed in vdW-DF3-opt2", "program": "VASP 6.6.1", "run_in": "vdW-DF3-opt2", "by_quantity": ["Debye temperature, longitudinal speed of sound, transverse speed of sound: vdW-DF3-opt2, from the elastic constants"], "in_general": "The elastic constants, from strained cells in the ground state's own method, give the speeds and the Debye temperature. Cahill's model gives the conductivity of a glass, and Slack's formula a rough one for the crystal, with no scattering calculated and the anharmonicity guessed from Poisson's ratio. In our test on 51 measured crystals, with r²SCAN's elastic constants, Slack's was typically off by a factor of 2.6, either way. The ground state's own program gives the stresses. Our own scripts fit the elastic constants to them, and apply the published formulas."}, "values": {"longitudinal_sound_speed_of_a_polycrystal_in_km/s": 5.96, "shear_sound_speed_of_a_polycrystal_in_km/s": 2.11, "Debye_mean_of_the_sound_speeds_in_km/s": 2.28, "highest_sound_speed_in_any_direction_in_km/s": 6.6, "lowest_sound_speed_in_any_direction_in_km/s": 1.52, "acoustic_impedance_of_a_polycrystal_in_MRayl": 38.5, "Debye_temperature_from_the_elastic_constants_in_K": 288, "least_lattice_thermal_conductivity_at_300_K_by_Cahill's_model_in_W/(m_K)": 0.88, "lattice_thermal_conductivity_at_300_K_by_Slack's_formula_in_W/(m_K)": null}, "structure": {"cell": {"a": 2.971}, "sites": [["V", "2a", 0, 0, 0]], "relaxed_in": "vdW-DF3-opt2", "starting_structure": "a measured one from the Crystallography Open Database"}, "notes_on_the_results": {"notes": ["Sound, from the elastic constants by VASP's vdW-DF3-opt2: in a polycrystal 5.96 km/s lengthwise and 2.11 in shear, from a bulk modulus of 191 GPa, a shear modulus of 28.8 GPa and a density of 6.45 g/cm³. Its acoustic impedance is 38.5 MRayl.", "The three waves' speeds in km/s are 6.60, 1.52 and 1.52 along a. Over all directions they range from 1.52 to 6.60.", "Debye temperature: 288 K, from a mean speed of 2.28 km/s, which is over the single crystal's directions and weights the slowest waves most.", "Cahill's model gives 0.88 W/(m K) at 300 K for the conductivity that its lattice would have as a glass, which is roughly the least that it could have.", "In vdW-DF3-opt2 it is a metal, whose electrons carry and scatter heat, so Slack's estimate is left out."]}, "run_times": {"this_calculation": ["The learned potential PET-OMat, finite-difference Hessian to precondition DFT's relaxation, 2 runs (1 atom): 1 s each on 4 vCPUs (AMD EPYC).", "VASP, vdW-DF3-opt2 relaxation in a fixed cell for the elastic constants, 2 runs (1 atom, 32×32×32 k-mesh, 1 step): 1.8 to 2.1 min each on 16 vCPUs.", "Together these used 62 vCPU-minutes."]}}